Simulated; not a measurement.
{"formula": "Li7NbO6", "space_group": "R3", "property": "point defect", "of": {"defect": "interstitial H"}, "method": {"name": "DD-RSH-CAM supercell at one k-point, with the atoms held where r²SCAN left them after a search in PBEsol, and corrected for its size", "program": "VASP 6.6.1, with our DFT code for the band gap and the permittivities, and pydefect 0.10.1 for the correction", "known_error": "Hydrogen's levels were 0.13 eV from measured ones on average in eight semiconductors, though in wide gaps it came out deep where a shallow state is also seen."}, "notes": ["Charges from +1 to −1 were calculated, in a supercell of 84 atoms whose images lie 9.7 Å apart. There, at one mean-value k-point, away from Γ, VASP relaxed twelve defect structures with PBEsol, and then, with r²SCAN, the best at each charge that the defect held. A relaxation stops, often at its first step in the second functional, once it is predicted to gain under 4 meV more in the first or 8 meV in the second, and that gain is counted. One that runs out of steps may have up to 50 meV left. The size correction (after Kumagai and Oba) uses a static permittivity of 12.5 to 15.8 by axis.", "VASP then ran DD-RSH-CAM on three of the defect's structures and on the perfect cell, with the atoms held. Those are the states that were stable in r²SCAN or might become so, and the hybrid hasn't tested any other charge. The valence-band top is the perfect cell's highest level, moved by r²SCAN's step from its k-point to the true top, and the gap of 7.3 eV is DD-RSH-CAM's by our DFT code. DD-RSH-CAM's share of exact exchange falls from 100% at short range to 30% at long range, which is the inverse of the crystal's electronic permittivity, and is half way between at 0.4 Å. Where a band edge is made of d levels whose shell isn't full, DD-RSH-CAM's gap can be far too wide: by 1 to 3 eV in the monoxides from MnO to NiO (Liu et al., 2020, J. Phys.: Condens. Matter 32, 015502). In our tests it is 0.7 eV too wide in TiO₂, whose shell is empty, and in LiCoO₂, whose cobalt has no moment, it is 6.5 eV where HSE06 gives 4.2.", "Only its likeliest places were calculated, so a lower one may have been missed. Only the nearest neighbours are listed, so longer bonds may be left out.", "The remaining notes are on the crystal's structure and ground state.", "In a wide-gap oxide of Ti, V, Nb, Ta, Mo or W, the gap in r²SCAN is typically 0 to 15% below the measured edge of absorption, by our tests."], "caution": "Some of these results are doubtful; see the notes after them.", "structure": {"cell": {"a": 5.516, "c": 14.576}, "sites": [["Li", "3a", 0, 0, 0], ["Li", "9b", 0.0065, 0.3886, 0.4619], ["Li", "9b", 0.0151, 0.7278, 0.5645], ["Nb", "3a", 0, 0, 0.3477], ["O", "9b", 0.0486, 0.6771, 0.095], ["O", "9b", 0.0549, 0.3531, 0.932]], "relaxed_in": "r²SCAN", "starting_structure": "a calculated one from the Materials Project"}, "values": {"host_band_gap_eV": 7.27, "stable_charges": [1, 0, -1], "transition_levels": [{"charges": "+1/0", "above_valence_band_eV": 5.13, "below_conduction_band_eV": 2.14}, {"charges": "0/-1", "above_valence_band_eV": 6.03, "below_conduction_band_eV": 1.24}]}, "ground_state": {"method": "r²SCAN", "program": "our DFT code", "energy_above_hull_meV_per_atom": 39, "magnetic_order": "none"}, "notes_on_the_results": {"notes": ["The perfect crystal gains by a distortion that a defect or a carrier set off in another calculation, so it is probably unstable at 0 K, and these numbers are for the undistorted form.", "As the Fermi level rises through the gap, the defect's charge goes from +1 to 0, then −1. (+1/0) lies 5.13 eV above the valence-band top and 2.14 eV below the conduction-band bottom. (0/−1) lies 6.03 eV above the valence-band top and 1.24 eV below the conduction-band bottom.", "Counting from the valence-band top, the study from r²SCAN's energies, in HSE06's gap of 5.4 eV, has (+1/−1) at 4.28 eV. That puts (+1/−1) 1.08 eV below HSE06's conduction-band bottom.", "At a charge of +1, it has 1 O at 0.98 Å, and 2 Li atoms have moved 1.9 Å away from it. At a charge of 0, with one unpaired electron and 89% of the atoms' spin on one Nb, it has 1 O at 0.99 Å, and 2 Li atoms have moved 1.8 to 1.9 Å away from it. At a charge of −1, it has 6 Li at 1.72 to 1.98 Å."]}, "run_times": {"this_property": ["Our DFT code, r²SCAN DFPT permittivity and Born charges with their ground state (14 atoms, 4×4×4 k-mesh, further k-points of its own for the field's response): 9 s on 16 vCPUs (AMD EPYC).", "Our DFT code, RPA@r²SCAN dielectric matrix at one q-point with its ground state (14 atoms, 4 k-points, 1,149 empty bands, 150 eV screening cutoff): 10 s on 16 vCPUs (AMD EPYC).", "Our DFT code, DD-RSH-CAM single point (14 atoms, 50 k-points): 24 s on 16 vCPUs (AMD EPYC).", "Our DFT code, DD-RSH-CAM's screened stand-in single point with band energies (14 atoms, 50 k-points, bands at 4 k-points): 39 s on 16 vCPUs (AMD EPYC).", "Our DFT code, r²SCAN single point (14 atoms, 4×4×4 k-mesh): 5 s on 4 vCPUs (Intel Xeon Platinum 8124M).", "Our DFT code, HSE06 single point with band energies (14 atoms, 50 k-points, bands at 4 k-points): 50 s on 16 vCPUs (Intel Xeon).", "Our DFT code, r²SCAN single point with band energies (14 atoms, 196 k-points, bands at 4 k-points): 6 s on 4 vCPUs (AMD EPYC 9R45).", "Our DFT code, r²SCAN DFPT Γ-point phonons, permittivity and Born charges with their ground state (14 atoms, 4×4×4 k-mesh, further k-points of its own for the field's response): 20 s on 16 vCPUs (AMD EPYC).", "pydefect, finite-size charge corrections, 14 runs: 2 to 3 s each on 4 vCPUs (AMD EPYC), summing to 30 s.", "Its runs, timed or not, include those on the perfect crystal, and the semilocal search for the defect's structures."]}}